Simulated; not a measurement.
{"formula": "MgAl2O4", "space_group": "Fd-3m", "property": "a dopant's or impurity's charge states, levels and formation energy", "of": {"defect": "Ce on Mg's site"}, "series": ["Guests on Mg's site in MgAl2O4 (Fd-3m)", "Ce on Mg's site in different crystals"], "results": {"r²SCAN": {"method": {"name": "r²SCAN supercell at one k-point, searched from several starting structures in PBEsol, corrected for its size, and set against HSE06's band edges, with the energies of the states that are stable or nearly so from a larger supercell of 182 atoms", "program": "VASP 6.6.1 for the supercells and the alignment of the band edges, and our DFT code for the host's permittivities, gap in HSE06 and competing phases, with our own scripts for the search, the relaxations and the size correction", "known_error": "Levels of a 4f shell weren't checked against measurement. In r²SCAN, Eu's lay 1.1 and 2.9 eV nearer the valence band, in two crystals, than an empirical model of spectra puts them. Formation energies were checked only for 8 interstitial 3d metals in Si, and were 0.43 eV (16%) from measured ones on average, and mostly too low.", "formation_energies": "They are VASP's, all lowered by 0.06 eV, which is our DFT code's difference from it on single points at a charge of +1, each with its own elements. That is because VASP's PAW files here are lighter."}, "values": {"host_band_gap_in_HSE06_eV": 7.18, "stable_charges": [2, 1, 0], "transition_levels": [{"charges": "+2/+1", "above_valence_band_eV": 2.95, "below_conduction_band_eV": 4.24}, {"charges": "+1/0", "above_valence_band_eV": 6.64, "below_conduction_band_eV": 0.54}], "formation_energy_with_fermi_level_at_valence_band_top_eV": {"+2": -5.76, "+1": -2.81, "0": 3.83}, "formation_energy_with_fermi_level_in_mid_gap_eV": 0.78, "growth_for_these_energies": {"chemical_potentials_from_elements_at_0_K_eV": {"Ce": 0.0, "Mg": 0.0}}, "unpaired_electrons": {"+2": 0, "+1": 1, "0": 2}, "capture_of_a_carrier": {"charge_before": 2, "captures": "electron", "zero_phonon_line_eV": 4.23, "relaxation_energy_eV": 1.01, "mean_phonon_energy_meV": 96, "huang_rhys_factor": 10.5, "classical_barrier_to_nonradiative_capture_eV": 2.59, "emission_peak_if_radiative_eV": 3.23, "emission_width_at_300_K_eV": 0.75}, "further_charges_may_be_stable": true}, "bader_charges": {"method": "Bader's partition of r²SCAN's density in our DFT code, on VASP's structures and spins, in units of e. They are usually much smaller than formal charges.", "by_the_cell's_charge": {"+2": {"guest": 2.39, "atom_that_it_replaces": 1.75, "nearest_neighbours": [{"element": "O", "count": 4, "mean_charge": -1.52, "in_the_perfect_crystal": -1.73}]}, "+1": {"guest": 2.08, "atom_that_it_replaces": 1.75, "nearest_neighbours": [{"element": "O", "count": 4, "mean_charge": -1.63, "in_the_perfect_crystal": -1.73}]}, "0": {"guest": 1.7, "atom_that_it_replaces": 1.75, "nearest_neighbours": [{"element": "O", "count": 4, "mean_charge": -1.67, "in_the_perfect_crystal": -1.73}]}}}, "second_code": {"method": "Our DFT code repeated the stable states in r²SCAN as single points on VASP's structures and spins, with its own PAW files and its own energies of the elements. It then searched each for a lower electronic state, with the spin free and the atoms held. The structures, the band edges, any change in a larger supercell and any hydrogen-like estimate are taken from the first calculation, so those aren't checked.", "levels_above_valence_band": {"(+2/+1)": {"VASP_eV": 2.95, "dft_eV": 2.98, "difference_as_percent_of_the_gap": 0.4}, "(+1/0)": {"VASP_eV": 6.64, "dft_eV": 6.59, "difference_as_percent_of_the_gap": -0.8}}, "formation_energy_from_the_elements_in_mid_gap": {"VASP_eV": 0.83, "dft_eV": 0.78, "difference_as_percent": -6.7}, "search_by_charge": {"+2": "It found no state more than 0.05 eV lower.", "+1": "It found no state more than 0.05 eV lower.", "0": "It found no state more than 0.05 eV lower."}}, "g0w0": {"method": "Our DFT code ran G₀W₀ from r²SCAN, without spin–orbit coupling, on the host's own cell, with a k-mesh of 3×3×3, and on the defect's closed shells, with the supercell's 84 sites and one k-point. A closed shell's quasiparticle gives the level with the atoms held, and our own code corrects that for the cell's size, taking its charge as a point. VASP's energy of the relaxation that follows is added where an electron leaves, and subtracted where one arrives. A level that takes several electrons at once is the mean of its steps. These levels weren't converged in the cell's size or checked against measurements, and a d or f level can depend strongly on the functional from which G₀W₀ starts.", "host's_gap_eV": 8.76, "levels": {"(+2/+1)": {"r²SCAN's_level_as_percent_of_HSE06's_gap": 41, "doubt": "Our DFT code warned of this quasiparticle, or it mixes several of r²SCAN's orbitals.", "G₀W₀'s_level_above_its_valence_band_eV": 3.03, "as_percent_of_its_gap": 35, "steps": [{"from_charge": 2, "to_charge": 1, "G₀W₀'s_level_with_the_atoms_held_eV": 4.11, "r²SCAN's_relaxation_energy_eV": 1.01, "change_in_a_larger_supercell_eV": -0.07}]}}}}, "HSE06": {"method": {"name": "HSE06 supercell at one k-point, with the atoms relaxed from where r²SCAN left them after a search in PBEsol, and corrected for its size, with r²SCAN's changes of energy in a larger supercell of 182 atoms", "program": "Our DFT code, after the semilocal runs in VASP 6.6.1, with our own scripts for the search, the relaxations and the size correction", "known_error": "Levels of a 4f shell weren't checked against measurement. In r²SCAN, Eu's lay 1.1 and 2.9 eV nearer the valence band, in two crystals, than an empirical model of spectra puts them."}, "values": {"host_band_gap_eV": 7.18, "stable_charges": [2, 1, 0], "transition_levels": [{"charges": "+2/+1", "above_valence_band_eV": 2.62, "below_conduction_band_eV": 4.56}, {"charges": "+1/0", "above_valence_band_eV": 6.95, "below_conduction_band_eV": 0.23}], "capture_of_a_carrier": {"charge_before": 2, "captures": "electron", "zero_phonon_line_eV": 4.56, "relaxation_energy_eV": 1.17, "mean_phonon_energy_meV": 97, "huang_rhys_factor": 12.1, "classical_barrier_to_nonradiative_capture_eV": 2.45, "emission_peak_if_radiative_eV": 3.39, "emission_width_at_300_K_eV": 0.81}}}, "DD-RSH-CAM": {"method": {"name": "DD-RSH-CAM supercell at one k-point, with the atoms relaxed from where r²SCAN left them after a search in PBEsol, and corrected for its size, with r²SCAN's changes of energy in a larger supercell of 182 atoms", "program": "Our DFT code, after the semilocal runs in VASP 6.6.1, with our own scripts for the search, the relaxations and the size correction", "known_error": "Levels of a 4f shell weren't checked against measurement. In r²SCAN, Eu's lay 1.1 and 2.9 eV nearer the valence band, in two crystals, than an empirical model of spectra puts them."}, "values": {"host_band_gap_eV": 9.23, "stable_charges": [2, 1, 0], "transition_levels": [{"charges": "+2/+1", "above_valence_band_eV": 3.97, "below_conduction_band_eV": 5.26}, {"charges": "+1/0", "above_valence_band_eV": 8.92, "below_conduction_band_eV": 0.32}], "capture_of_a_carrier": {"charge_before": 2, "captures": "electron", "zero_phonon_line_eV": 5.26, "relaxation_energy_eV": 1.29, "mean_phonon_energy_meV": 98, "huang_rhys_factor": 13.2, "classical_barrier_to_nonradiative_capture_eV": 3.05, "emission_peak_if_radiative_eV": 3.97, "emission_width_at_300_K_eV": 0.86}}}}, "agreement": "The functionals r²SCAN, HSE06 and DD-RSH-CAM agree that this defect can turn positive (a donor level), and that it is stable at a charge of +2, +1 and 0. A level counts here however deep it is, and needn't dope the crystal. Further charges may be stable in r²SCAN. Of the levels that can be compared, (+2/+1) differs most: r²SCAN, HSE06 and DD-RSH-CAM put it 41%, 36% and 43% of the way up their gaps, and differ by 7% of the gap. These results aren't independent: the hybrids start from r²SCAN's structures and spins, or from each other's, and try no other charge, and r²SCAN takes HSE06's band edges.", "formation_energy_from_the_elements_in_mid_gap": {"about": "The guest comes from its element at 0 K, and any atom that it replaces returns to its own, so no compound limits their chemical potentials. The Fermi level is in the middle of HSE06's gap, and each method has its own lowest charge there. The elements have r²SCAN's structures and magnetic orders in each method, but for weak moments and moves worth under 0.05 eV, and any change that r²SCAN found in a larger supercell is added in each. Unless it's noted otherwise, the r²SCAN and rev-vdW-DF2 values are VASP's, shifted by our DFT code's difference from it on single points in r²SCAN. The HSE06 value comes from the same code and supercells as its levels, with no dispersion forces. The rev-vdW-DF2 value comes from single points in VASP on r²SCAN's structures and spins, at each charge within 0.5 eV of the lowest in r²SCAN. HSE06's and rev-vdW-DF2's formation energies haven't been checked against measurements. HSE06's value rests on elemental Ce, and a hybrid is poorly suited to a metal with partly filled d bands.", "r²SCAN": {"program": "VASP, shifted towards our DFT code", "charge": 1, "energy_eV": 0.78}, "HSE06": {"program": "our DFT code", "charge": 1, "energy_eV": -0.1, "by_charge_with_fermi_level_at_valence_band_top_eV": {"+2": -6.3, "+1": -3.69, "0": 3.27}}, "rev-vdW-DF2": {"program": "VASP, shifted towards our DFT code", "charge": 1, "energy_eV": 1.44}, "agreement": {"on_the_sign": "too near zero to tell", "spread_eV": 1.54, "spread_as_percent_of_the_mean_size": 199}}, "explaining_quantities": {"about": "These are for the first supercell, and the charges that came out stable, except those whose energy is only an estimate. Each functional relaxes from the last one's structure, and stops once it's predicted to gain under 8 meV more (16 in r²SCAN, after its first step), so distances may be a few hundredths of an Å off its own minimum, or still the last one's. One k-point can split bonds that should be equal, by as much as 6% for a soft centre in a narrow gap, and so a splitting of that size doesn't show a real distortion. A guest's move off its site may be false too. Orbitals are Kohn–Sham ones at the supercell's one k-point, which misses the band edges, and count from that functional's own valence-band top with no correction for the cell's charge, so they aren't transition levels. The nearest atoms needn't all be bonded.", "host_band_edges_on_r²SCAN's_structure_with_the_mean_potentials_aligned": {"r²SCAN": {"valence_band_top_eV": 0.0, "conduction_band_bottom_eV": 6.2}, "HSE06": {"valence_band_top_eV": -0.86, "conduction_band_bottom_eV": 6.32}}, "host_static_permittivity_in_r²SCAN_principal_values": [8.0, 8.0, 8.0], "r²SCAN": {"moments_and_shares": "within VASP's atomic spheres", "nearest_atoms_of_the_replaced_atom_Å": {"O": [1.94, 1.94, 1.94, 1.94]}, "by_charge": {"+2": {"no_atom_moved_in_this_functional": true, "nearest_atoms_Å": {"O": [2.07, 2.07, 2.07, 2.07]}, "guest_off_its_site_Å": 0.01, "largest_move_of_a_host_atom_Å": 0.13, "the_cell's_moment_μB": 0, "highest_filled_orbital": {"eV": -0.1, "percent_on_the_guest": 0}, "lowest_empty_orbital": {"eV": 1.99, "percent_on_the_guest": 98}}, "+1": {"nearest_atoms_Å": {"O": [2.14, 2.14, 2.15, 2.16]}, "guest_off_its_site_Å": 0.02, "largest_move_of_a_host_atom_Å": 0.22, "the_cell's_moment_μB": 1, "moment_on_the_guest_μB": 0.96, "highest_filled_orbital": {"eV": 4.27, "percent_on_the_guest": 99}, "lowest_empty_orbital": {"eV": 5.31, "percent_on_the_guest": 99}}, "0": {"nearest_atoms_Å": {"O": [2.17, 2.17, 2.17, 2.17]}, "guest_off_its_site_Å": 0.01, "largest_move_of_a_host_atom_Å": 0.23, "the_cell's_moment_μB": 2, "moment_on_the_guest_μB": 1.36, "highest_filled_orbital": {"eV": 6.4, "percent_on_the_guest": 84}, "lowest_empty_orbital": {"eV": 6.92, "percent_on_the_guest": 9}}}}, "HSE06": {"moments_and_shares": "Hirshfeld's and Voronoi's, in our DFT code", "nearest_atoms_of_the_replaced_atom_Å": {"O": [1.94, 1.94, 1.94, 1.94]}, "by_charge": {"+2": {"nearest_atoms_Å": {"O": [2.05, 2.05, 2.05, 2.06]}, "guest_off_its_site_Å": 0.0, "largest_move_of_a_host_atom_Å": 0.12, "the_cell's_moment_μB": 0, "highest_filled_orbital": {"eV": -0.1, "percent_on_the_guest": 0}, "lowest_empty_orbital": {"eV": 3.91, "percent_on_the_guest": 94}}, "+1": {"nearest_atoms_Å": {"O": [2.13, 2.13, 2.14, 2.14]}, "guest_off_its_site_Å": 0.01, "largest_move_of_a_host_atom_Å": 0.2, "the_cell's_moment_μB": 1, "moment_on_the_guest_μB": 0.98, "highest_filled_orbital": {"eV": 3.41, "percent_on_the_guest": 95}, "lowest_empty_orbital": {"eV": 7.53, "percent_on_the_guest": 45}}, "0": {"nearest_atoms_Å": {"O": [2.16, 2.16, 2.16, 2.16]}, "guest_off_its_site_Å": 0.0, "largest_move_of_a_host_atom_Å": 0.22, "the_cell's_moment_μB": 2, "moment_on_the_guest_μB": 1.44, "highest_filled_orbital": {"eV": 7.06, "percent_on_the_guest": 43}, "lowest_empty_orbital": {"eV": 7.93, "percent_on_the_guest": 4}}}}, "DD-RSH-CAM": {"moments_and_shares": "Hirshfeld's and Voronoi's, in our DFT code", "nearest_atoms_of_the_replaced_atom_Å": {"O": [1.95, 1.95, 1.95, 1.95]}, "by_charge": {"+2": {"nearest_atoms_Å": {"O": [2.05, 2.05, 2.06, 2.06]}, "guest_off_its_site_Å": 0.0, "largest_move_of_a_host_atom_Å": 0.11, "the_cell's_moment_μB": 0, "highest_filled_orbital": {"eV": -0.11, "percent_on_the_guest": 0}, "lowest_empty_orbital": {"eV": 7.64, "percent_on_the_guest": 92}}, "+1": {"nearest_atoms_Å": {"O": [2.14, 2.14, 2.15, 2.15]}, "guest_off_its_site_Å": 0.01, "largest_move_of_a_host_atom_Å": 0.2, "the_cell's_moment_μB": 1, "moment_on_the_guest_μB": 0.99, "highest_filled_orbital": {"eV": 2.02, "percent_on_the_guest": 94}, "lowest_empty_orbital": {"eV": 9.97, "percent_on_the_guest": 6}}, "0": {"nearest_atoms_Å": {"O": [2.15, 2.15, 2.16, 2.16]}, "guest_off_its_site_Å": 0.01, "largest_move_of_a_host_atom_Å": 0.21, "the_cell's_moment_μB": 2, "moment_on_the_guest_μB": 1.18, "highest_filled_orbital": {"eV": 8.45, "percent_on_the_guest": 14}, "lowest_empty_orbital": {"eV": 10.0, "percent_on_the_guest": 4}}}}}, "structure": {"host": {"relaxed_in": "r²SCAN", "relaxed_by": "our DFT code", "origin_choice": 2, "cell": {"a": 8.085}, "sites": [["Mg", "8a", 0.125, 0.125, 0.125], ["Al", "16d", 0.5, 0.5, 0.5], ["O", "32e", 0.2636, 0.2636, 0.2636]], "starting_structure": "a measured one from the Crystallography Open Database"}, "defect_in_r²SCAN": {"supercell_vectors_Å": [[-8.085, -4.042, 4.042], [-4.042, 4.042, 8.085], [-4.042, 8.085, -4.042]], "the_16_nearest_atoms_from_the_guest_by_charge_Å": {"+2": [["O", -1.19, -1.19, 1.2], ["O", 1.2, 1.19, 1.19], ["O", -1.19, 1.2, -1.19], ["O", 1.2, -1.19, -1.2], ["O", 0.89, -3.1, 0.89], ["O", -0.88, -3.11, -0.89], ["O", -3.11, -0.89, -0.89], ["O", -0.88, 0.89, 3.11], ["O", -3.11, 0.89, 0.89], ["O", -0.88, 3.11, 0.89], ["O", -0.88, -0.89, -3.11], ["O", 0.89, 3.11, -0.89], ["O", 3.11, 0.89, -0.89], ["O", 0.89, 0.89, -3.11], ["O", 0.89, -0.89, 3.12], ["O", 3.12, -0.89, 0.89]], "+1": [["O", -1.25, -1.21, 1.25], ["O", 1.25, -1.22, -1.25], ["O", -1.24, 1.26, -1.23], ["O", 1.24, 1.26, 1.25], ["O", -0.89, -3.08, -0.88], ["O", 0.88, -3.08, 0.89], ["O", 3.11, 0.9, -0.87], ["O", -0.89, -0.87, -3.12], ["O", -0.88, 0.9, 3.12], ["O", 3.12, -0.88, 0.9], ["O", -3.13, -0.87, -0.89], ["O", 0.9, -0.88, 3.13], ["O", 0.89, 0.91, -3.12], ["O", 0.89, 3.14, -0.88], ["O", -3.13, 0.91, 0.9], ["O", -0.89, 3.14, 0.9]], "0": [["O", -1.25, 1.26, -1.25], ["O", 1.25, 1.25, 1.25], ["O", 1.26, -1.24, -1.25], ["O", -1.25, -1.24, 1.26], ["O", -0.88, -3.13, -0.88], ["O", 3.13, 0.89, -0.87], ["O", -0.88, 0.89, 3.13], ["O", 0.89, -3.13, 0.9], ["O", 0.91, -0.9, 3.14], ["O", 3.14, -0.9, 0.91], ["O", -3.15, -0.88, -0.88], ["O", -0.88, -0.88, -3.15], ["O", 0.9, 3.15, -0.88], ["O", -0.88, 3.15, 0.9], ["O", 0.91, 0.9, -3.15], ["O", -3.15, 0.9, 0.91]]}}}, "notes": {"on all the methods": ["Charges from +2 to −2 were calculated, in a supercell of 84 atoms whose images lie 9.9 Å apart. There, at one mean-value k-point, away from Γ, VASP relaxed 30 defect structures with PBEsol, and then, with r²SCAN, the best at each charge that the defect held. A relaxation stops, often at its first step in the second functional, once it is predicted to gain under 4 meV more in the first or 8 meV in the second (16 after its first step), and that gain is counted. One that runs out of steps may have up to 50 meV left. The size correction (after Kumagai and Oba) uses a static permittivity of 8.0. Of the structures in PBEsol, 12 began from random distortions, at charges of +2, +1 and 0. Where PBEsol left other forms near the best there, the lowest few were relaxed in r²SCAN too. That stage found no clearly lower state that is counted.", "Only the nearest neighbours are listed, so longer bonds may be left out.", "Every value leaves out spin–orbit coupling, which in r²SCAN hardly changes the host's gap.", "The host was relaxed with its symmetry kept. On a coarser k-mesh that both codes took, VASP's gap with the supercell's PAW files differs from our DFT code's in HSE06 by −0.018 eV (−0.3%), and in DD-RSH-CAM by −0.079 eV (−0.9%). The conduction-band bottom is set by our DFT code's gap, so depths below it from VASP's cells would change by as much against VASP's own.", "DD-RSH-CAM's share of exact exchange comes from the electronic permittivity in r²SCAN, and wasn't made self-consistent. Fitted to the screening in the random-phase approximation on r²SCAN's bands, its inverse range is 1.50 Å⁻¹.", "The search can still miss a lower structure. In 91 settled defects of a random sample, twelve further random starting structures at each charge that they held lowered the least energy at some Fermi level by over 0.1 eV in 11, in r²SCAN's first supercell. The median of those falls was 0.4 eV (17% of the gap), and the largest 1.9 eV. Counting unstable charges too, 27 of 424 states fell by over 0.1 eV. This record's values include no such further random structures.", "To scale any error here, 0.1 eV is 1.4% of this crystal's gap in HSE06. The tests and other runs of ours that the methods' notes cite mostly used earlier builds of the programs."], "on r²SCAN": ["At a charge of −1, HSE06's search found another spin lower, by up to 0.26 eV. That may not have been run or counted in r²SCAN, so its energy there may be too high, and a level wrong or missing.", "Aligned by the mean electrostatic potential, HSE06's valence-band top lies 0.86 eV below r²SCAN's, and its conduction-band bottom 0.11 eV above r²SCAN's, whose gap is 6.20 eV with the supercell's settings. Unless it is said below, a deep level stays put while those edges move, so its depth changes by that edge's shift.", "With r²SCAN, VASP also relaxed the states that are stable or nearly so in a larger supercell, of 182 atoms whose images lie 12.8 Å apart, and corrected them likewise. That changed their energies by +0.05 eV at +2, −0.03 eV at +1 and −0.17 eV at 0. The results include those changes, while the structures and the relaxation that follows a capture are the first cell's. Any other charge takes the change of the nearest one that was repeated. Counting from the valence-band top, the first cell alone gave (+2/+1) at 3.02 eV; (+1/0) at 6.79 eV. A still larger cell might move (+1/0) by up to as much again, either way.", "At a charge of +2, it has 4 O at 2.07 Å, where Mg had 4 O at 1.94 Å. At a charge of +1, with one unpaired electron and 97% of the atoms' spin on one Ce, it has 4 O at 2.15 Å, where Mg had 4 O at 1.94 Å. At a charge of 0, with two unpaired electrons and 85% of the atoms' spin on one Ce, it has 4 O at 2.17 Å, where Mg had 4 O at 1.94 Å.", "At a charge of +2 the defect can capture an electron from the conduction-band bottom, which frees 4.23 eV. The atoms then move, by 1.0 amu^½ Å in mass-weighted distance, and give 1.01 eV to phonons, so the emission peaks at 3.23 eV. Of that relaxation, 0.44 eV is the correction for the cell's size, mostly for the ions' polarisation beyond it. The motion and its forces are only those within the cell. By the forces that set off that motion, the phonons' mean energy is 96 meV, and so the Huang–Rhys factor is 10. That makes the band 0.73 eV wide at half its height in the cold, and 0.75 eV at 300 K. The two states' parabolas cross 2.6 eV up, which is the classical barrier to capture without light. Any error in HSE06's gap passes into these energies. Stiff modes rule the phonons' mean energy, so the Huang–Rhys factor is a lower bound. This isn't the light of a transition within Ce's own d or f shells, which wasn't calculated. In our tests of an earlier version of this method in GaN, emission peaks were 0.15 to 0.9 eV too low, or 4 to 26% of its gap.", "Where Ce has a partly filled d or f shell, its levels are less sure, since r²SCAN misplaces such a shell. Spin–orbit coupling is left out, though it is strong in the f shell of Ce.", "With the Fermi level at the valence-band top, the formation energy is 12.02 eV at a charge of −1. By these runs that charge is never stable, and in a larger cell the defect may not keep it.", "No formation energy is given at a charge of −2, where the spin that lay lowest in PBEsol had some of its charge in a band, so that the one that was kept may be an excited state.", "HSE06 often makes so wide a gap too narrow, by a few tenths of an eV or, in the widest, by over 2 eV, so levels may lie further from one edge or both than is given, and one just inside the true gap may be missed. The edges' error also passes into the formation energies of charged states, and of those with a shallow or localised carrier.", "The formation energies count from the elements at 0 K, and not from a real growth, since a compound that limits that is held out so that predictions can be checked on it. So they don't tell how readily the defect forms, and may be below zero."], "on HSE06": ["Our DFT code then relaxed the perfect cell and six of the defect's structures in HSE06, on the same lattice. The perfect cell's atoms hardly moved. The valence-band top and the gap of 7.18 eV are HSE06's by our DFT code for the crystal's own cell, whose atoms were relaxed likewise, but on a k-mesh and with its symmetry kept. That hardly changed the gap.", "At each structure's end our DFT code searched for a lower electronic state, with the net spin free. The atoms were held in that search, so it can miss a state that is lower only once they have moved. At a charge of −1 the state that counts is that search's, with one unpaired electron, and lies 0.26 eV below the state with three unpaired electrons from which the search began, which is part of its gain on relaxing. At a charge of −2 it found a state 0.70 eV lower, with a net moment of 2.0 μB, which isn't counted, since a carrier is in a band or a wide orbital there, which gains too much by exchange with itself in so small a cell.", "With r²SCAN, VASP also relaxed the states that are stable or nearly so in a larger supercell, of 182 atoms whose images lie 12.8 Å apart, and corrected them likewise. That changed their energies by +0.05 eV at +2, −0.03 eV at +1 and −0.17 eV at 0. HSE06 wasn't run in that cell, and its energies at those charges are given the same changes. A still larger cell might move a level by up to as much again, either way. Any other charge takes the change of the nearest one that was repeated.", "As the Fermi level rises through the gap, the defect's charge goes from +2 to +1, then 0. (+2/+1) lies 2.62 eV above the valence-band top and 4.56 eV below the conduction-band bottom. (+1/0) lies 6.95 eV above the valence-band top and 0.23 eV below the conduction-band bottom. No negative state was found to be stable in the gap.", "Counting from the valence-band top, the study from r²SCAN's energies, in the same gap, has (+2/+1) at 2.95 eV; (+1/0) at 6.64 eV.", "At a charge of +2, it has 4 O at 2.05 Å, where Mg had 4 O at 1.94 Å. At a charge of +1, with one unpaired electron and 98% of the atoms' spin on one Ce, it has 4 O at 2.14 Å, where Mg had 4 O at 1.94 Å. At a charge of 0, with two unpaired electrons and 72% of the atoms' spin on one Ce, it has 4 O at 2.16 Å, where Mg had 4 O at 1.94 Å.", "The defect's own relaxation in HSE06 gained 0.02 eV at +2, 0.01 eV at +1, 0.01 eV at 0, 0.34 eV at −1 and 0.03 eV at −2.", "At a charge of +2 the defect can capture an electron from the conduction-band bottom, which frees 4.56 eV. The atoms then move, by 1.0 amu^½ Å in mass-weighted distance, and give 1.17 eV to phonons, so the emission peaks at 3.39 eV. Of that relaxation, 0.44 eV is the correction for the cell's size, mostly for the ions' polarisation beyond it. The motion and its forces are only those within the cell. By the forces that set off that motion, the phonons' mean energy is 97 meV, and so the Huang–Rhys factor is 12. That makes the band 0.80 eV wide at half its height in the cold, and 0.81 eV at 300 K. The two states' parabolas cross 2.4 eV up, which is the classical barrier to capture without light. Any error in HSE06's gap passes into these energies. Stiff modes rule the phonons' mean energy, so the Huang–Rhys factor is a lower bound. This isn't the light of a transition within Ce's own d or f shells, which wasn't calculated. This hybrid's light, as it's calculated here, wasn't checked against measurement.", "Where Ce has a partly filled d or f shell, its levels are less sure, since its starting structures and spins come from semilocal functionals, and a hybrid too can misplace such a shell. Spin–orbit coupling is left out, though it is strong in the f shell of Ce.", "HSE06 often makes so wide a gap too narrow, by a few tenths of an eV or, in the widest, by over 2 eV, so levels may lie further from one edge or both than is given, and one just inside the true gap may be missed."], "on DD-RSH-CAM": ["Our DFT code then relaxed the perfect cell and six of the defect's structures in DD-RSH-CAM, on the same lattice. The perfect cell's atoms moved by up to 0.01 Å, which gained 0.05 eV, and the defect's structures were given the same moves beforehand. The valence-band top and the gap of 9.24 eV are DD-RSH-CAM's by our DFT code for the crystal's own cell, whose atoms were relaxed likewise, but on a k-mesh and with its symmetry kept. That narrowed the gap by 0.02 eV. DD-RSH-CAM's share of exact exchange falls from 100% at short range to 34% at long range, which is the inverse of the crystal's electronic permittivity, and is half way between at 0.3 Å.", "At each structure's end our DFT code searched for a lower electronic state, with the net spin free. The atoms were held in that search, so it can miss a state that is lower only once they have moved. At a charge of −2 it found a state 1.31 eV lower, with a net moment of 2.0 μB, which isn't counted, since a carrier is in a band or a wide orbital there, which gains too much by exchange with itself in so small a cell.", "With r²SCAN, VASP also relaxed the states that are stable or nearly so in a larger supercell, of 182 atoms whose images lie 12.8 Å apart, and corrected them likewise. That changed their energies by +0.05 eV at +2, −0.03 eV at +1 and −0.17 eV at 0. DD-RSH-CAM wasn't run in that cell, and its energies at those charges are given the same changes. A still larger cell might move a level by up to as much again, either way. Any other charge takes the change of the nearest one that was repeated.", "As the Fermi level rises through the gap, the defect's charge goes from +2 to +1, then 0. (+2/+1) lies 3.97 eV above the valence-band top and 5.26 eV below the conduction-band bottom. (+1/0) lies 8.92 eV above the valence-band top and 0.32 eV below the conduction-band bottom. No negative state was found to be stable in the gap (though the crossing (0/−1) lies only 0.35 eV inside the conduction band).", "Counting from the valence-band top, the study from r²SCAN's energies, in HSE06's gap of 7.2 eV, has (+2/+1) at 2.95 eV; (+1/0) at 6.64 eV. That puts (+2/+1) 4.23 eV and (+1/0) 0.54 eV below HSE06's conduction-band bottom.", "At a charge of +2, it has 4 O at 2.06 Å, where Mg had 4 O at 1.95 Å. At a charge of +1, with one unpaired electron and 98% of the atoms' spin on one Ce, it has 4 O at 2.14 Å, where Mg had 4 O at 1.95 Å. At a charge of 0, with two unpaired electrons and 59% of the atoms' spin on one Ce, it has 4 O at 2.15 Å, where Mg had 4 O at 1.95 Å.", "The defect's own relaxation in DD-RSH-CAM gained 0.05 eV at +2, 0.02 eV at +1, 0.07 eV at 0, 0.29 eV at −1 and 0.05 eV at −2.", "At a charge of +2 the defect can capture an electron from the conduction-band bottom, which frees 5.26 eV. The atoms then move, by 1.1 amu^½ Å in mass-weighted distance, and give 1.29 eV to phonons, so the emission peaks at 3.97 eV. Of that relaxation, 0.46 eV is the correction for the cell's size, mostly for the ions' polarisation beyond it. The motion and its forces are only those within the cell. By the forces that set off that motion, the phonons' mean energy is 98 meV, and so the Huang–Rhys factor is 13. That makes the band 0.84 eV wide at half its height in the cold, and 0.86 eV at 300 K. The two states' parabolas cross 3.0 eV up, which is the classical barrier to capture without light. Any error in DD-RSH-CAM's gap passes into these energies. Stiff modes rule the phonons' mean energy, so the Huang–Rhys factor is a lower bound. This isn't the light of a transition within Ce's own d or f shells, which wasn't calculated. This hybrid's light, as it's calculated here, wasn't checked against measurement.", "Where Ce has a partly filled d or f shell, its levels are less sure, since its starting structures and spins come from semilocal functionals, and a hybrid too can misplace such a shell. Spin–orbit coupling is left out, though it is strong in the f shell of Ce.", "In our tests on oxides of Zn, Cd or main-group metals, DD-RSH-CAM's gap was usually wider than the measured one, in nine of them by 0.7 eV on average. So this gap may be too wide, and levels may lie nearer one edge or both than is given."]}, "run_times": ["HSE06 single point, with a search for lower states, in our DFT code, 2 runs (84 atoms): 163 to 1,054 s each on 8 vCPUs (AMD EPYC).", "HSE06 relaxation, with a search for lower states, in our DFT code, 7 runs (84 atoms): 75 to 4,586 s each on 8 vCPUs (AMD EPYC, Intel Xeon).", "HSE06 band edges of the host in our DFT code (14 atoms): 12 s on 16 vCPUs (AMD EPYC).", "HSE06 relaxation of the host's own cell in our DFT code (14 atoms): 20 s on 8 vCPUs (AMD EPYC).", "HSE06 band edges of the host in our DFT code (14 atoms): 80 s on 8 vCPUs (Intel Xeon).", "DD-RSH-CAM single point, with a search for lower states, in our DFT code, 2 runs (84 atoms): 335 to 2,998 s each on 8 vCPUs (AMD EPYC).", "DD-RSH-CAM relaxation, with a search for lower states, in our DFT code, 7 runs (84 atoms): 305 to 12,428 s each on 8 vCPUs (AMD EPYC, Intel Xeon).", "DD-RSH-CAM band edges of the host in our DFT code (14 atoms): 18 s on 16 vCPUs (AMD EPYC).", "DD-RSH-CAM relaxation of the host's own cell in our DFT code (14 atoms): 108 s on 8 vCPUs (Intel Xeon).", "DD-RSH-CAM band edges of the host in our DFT code (14 atoms): 52 s on 8 vCPUs (AMD EPYC).", "HSE06 single point of a reference in our DFT code, 2 runs (1 to 2 atoms): 24 to 25 s each on 8 vCPUs (AMD EPYC).", "r²SCAN single point, with a search for lower states, in our DFT code, 4 runs (84 atoms): 34 to 211 s each on 8 vCPUs (AMD EPYC, Intel Xeon).", "r²SCAN single point of a reference in our DFT code, 2 runs (1 to 2 atoms): 3 to 4 s each on 8 vCPUs (AMD EPYC).", "G₀W₀ of the host in our DFT code (14 atoms): 7 s on 16 vCPUs (AMD EPYC).", "G₀W₀ of a doped supercell in our DFT code (84 atoms): 315 s on 16 vCPUs (Intel Xeon)."]}